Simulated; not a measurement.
{"formula": "Y3AlO6", "space_group": "Cmc2_1", "property": "point defect", "of": {"defect": "Si on Al's site"}, "method": {"name": "HSE06 supercell at one k-point, with the atoms held where r²SCAN left them after a search in PBEsol, and corrected for its size", "program": "VASP 6.6.1, with our DFT code for the band gap and the permittivities, and pydefect 0.10.1 for the correction", "known_error": "Twenty donors' levels were 0.13 eV from measured ones on average, but the eight deeper than 0.1 eV were 0.3 off and the worst 1.2."}, "notes": ["Charges from +1 to −1 were calculated, in a supercell of 80 atoms whose images lie 10.3 Å apart. There, at one mean-value k-point, away from Γ, VASP relaxed twelve defect structures with PBEsol, and then, with r²SCAN, the best at each charge that the defect held. A relaxation stops, often at its first step in the second functional, once it is predicted to gain under 4 meV more in the first or 8 meV in the second, and that gain is counted. One that runs out of steps may have up to 50 meV left. The size correction (after Kumagai and Oba) uses a static permittivity of 12.8 to 13.7 by axis.", "Only the nearest neighbours are listed, so longer bonds may be left out.", "The remaining notes are on the crystal's structure and ground state.", "The gap in r²SCAN is typically 20 to 30% too narrow, by our tests."], "caution": "Some of these results are doubtful; see the notes after them.", "values": {"host_band_gap_eV": 6.08, "stable_charges": null, "transition_levels": [{"charges": "+1/-1", "above_valence_band_eV": null, "below_conduction_band_eV": null}]}, "structure": {"cell": {"a": 8.818, "b": 11.051, "c": 5.355}, "sites": [["Y", "4a", 0, 0.1032, 0], ["Y", "8b", 0.1927, 0.3941, 0.0447], ["Al", "4a", 0, 0.3056, 0.5813], ["O", "4a", 0, 0.2864, 0.2539], ["O", "4a", 0, 0.4548, 0.7065], ["O", "8b", 0.153, 0.238, 0.7453], ["O", "8b", 0.1605, 0.0157, 0.2738]], "relaxed_in": "r²SCAN", "starting_structure": "a calculated one from the Materials Project"}, "ground_state": {"method": "r²SCAN", "program": "our DFT code", "energy_above_hull_meV_per_atom": 15, "magnetic_order": "none"}, "notes_on_the_results": {"notes": ["VASP then ran HSE06 on four of the defect's structures and on the perfect cell, with the atoms held. Those are the states that were stable in r²SCAN or might become so, and the hybrid hasn't tested any other charge. The valence-band top is the perfect cell's highest level, moved by r²SCAN's step from its k-point to the true top, and the gap of 6.1 eV is HSE06's by our DFT code.", "As the Fermi level rises through the gap, the defect's charge seems to go from +1 to −1. (+1/−1) isn't settled: at a charge of 0, the study in r²SCAN, with self-interaction taken out, traps its electron, and the hybrid binds it less than that study does, and by under 0.6 eV if at all, on a structure from that study. Whatever that state's energy, the charges +1 and −1 cross 5.26 eV above the valence-band top and 0.82 eV below the conduction-band bottom, so the donor level is at least that deep. The charge of −1 may not be stable at all, since the state at a charge of 0 may lie lower.", "Counting from the valence-band top, the study from r²SCAN's energies, in the same gap, has (+1/0) at 5.16 eV; (0/−1) at 5.30 eV. That study's energy at a charge of 0 isn't plain r²SCAN's, whose self-interaction tends to spread a carrier. The trapped electron's energy is taken from its orbital, as calculated in the same structure without that carrier. Not all of that study's levels are settled.", "At a charge of +1, it has 4 O at 1.65 Å, where Al had 4 O at 1.77 Å. At a charge of −1, it has 3 O at 1.71 Å, where Al had 4 O at 1.77 Å (of which 1 O is now 3.08 Å away), and lies 0.9 Å off the site.", "With self-interaction taken out, the study in r²SCAN traps an electron 0.91 eV from the conduction-band bottom, at a charge of 0. Methods can differ by half an eV or more on such a carrier, even on one structure.", "These further numbers aren't settled. A state at a charge of 0 isn't counted, since a carrier is bound less than in r²SCAN with its self-interaction taken out. If it is counted, then by HSE06's own states, at +1, 0 and −1, the metastable (+1/0) lies 0.52 eV below the conduction-band bottom.", "HSE06 often makes so wide a gap too narrow, by a few tenths of an eV or, in the widest, by over 2 eV, so levels may lie further from one edge or both than is given, and one just inside the true gap may be missed.", "The remaining notes are on the crystal's structure and ground state.", "Learned potentials relaxed some other structures of this formula and put them higher, and DFT didn't calculate them, so one may still be lower."]}, "run_times": {"this_property": ["Our DFT code, r²SCAN single point (20 atoms, 48 k-points): 19 s on 4 vCPUs (Intel Xeon Platinum 8488C).", "Our DFT code, HSE06 single point with band energies (20 atoms, 36 k-points, bands at 5 k-points): 1.9 min on 16 vCPUs (AMD EPYC).", "Our DFT code, r²SCAN single point with band energies (20 atoms, 90 k-points, bands at 4 k-points): 14 s on 4 vCPUs (AMD EPYC 9R45).", "Our DFT code, r²SCAN DFPT Γ-point phonons, permittivity and Born charges with their ground state (20 atoms, 48 k-points, further k-points of its own for the field's response): 39 s on 16 vCPUs (AMD EPYC).", "pydefect, finite-size charge corrections, 21 runs: 2 to 4 s each on 4 vCPUs, summing to 47 s.", "Its runs, timed or not, include those on the perfect crystal, and the semilocal search for the defect's structures."]}}